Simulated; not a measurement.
{"material": "amorphous Hf₅₇Ti₂₃Mg₂₀ oxide", "nominal_atomic_percent": {"Hf": 20.36, "Mg": 7.14, "O": 64.29, "Ti": 8.21}, "how_its_cells_were_made": "The learned potential PET-MAD-S 1.6 cooled 6 melts of about 98 atoms (starting temperature 4200 to 4500 K) at 93 to 98 K/ps, with its pressure corrected to DFT's, to 45% of their starting temperature, and then to 300 K in a few ps. VASP, in r²SCAN+rVV10 without spin, then relaxed each glass's atoms and volume at 0 K. Springs kept the hot anions from pairing. So fast a quench leaves more disorder than a real glass has, and the composition may really crystallise or unmix.", "cell": "Number 2 of 6. One cell's values scatter about the glass's.", "atoms_in_the_cell": {"Hf": 20, "Mg": 7, "O": 63, "Ti": 8}, "structure": {"method": "A learned potential's quench, last relaxed in r²SCAN+rVV10 by our DFT code.", "cubic_cell_side_angstrom": 10.554, "positions_angstrom": {"Hf": [[5.58, 1.06, 3.16], [7.9, 8.98, 0.73], [1.66, 7.36, 10.46], [1.6, 3.65, 7.06], [8.94, 5.56, 0.19], [0.74, 3.81, 3.25], [0.25, 2.72, 10.34], [3.34, 6.14, 2.46], [1.6, 6.86, 5.64], [9.12, 1.07, 2.49], [9.93, 6.85, 2.95], [9.37, 5.26, 7.63], [8.19, 2.88, 5.22], [10.06, 9.54, 5.8], [1.59, 9.33, 3.18], [4.12, 6.18, 7.68], [4.3, 9.3, 0.41], [2.52, 0.9, 5.72], [6.63, 5.75, 4.98], [6.13, 4.46, 2.22]], "Mg": [[7.9, 1.94, 10.3], [5.45, 6.48, 0.02], [7.02, 7.26, 8.03], [6.39, 4.09, 8.12], [2.07, 1.09, 1.3], [4.1, 9.24, 8.03], [5.4, 1.43, 7.41]], "O": [[7.88, 0.39, 0.87], [0.2, 8.17, 4.38], [4.77, 0.15, 9.4], [5.28, 4.17, 4.84], [10.3, 6.63, 9.42], [9.79, 2.61, 3.78], [2.76, 8.97, 9.55], [7.45, 4.2, 3.68], [8.07, 6.93, 3.86], [5.94, 5.75, 6.93], [7.43, 1.45, 3.77], [1.03, 7.7, 1.92], [7.06, 5.4, 0.82], [1.13, 1.6, 7.35], [9.01, 7.35, 1.15], [2.86, 4.38, 3.38], [3.48, 7.78, 6.52], [4.45, 4.94, 1.02], [0.69, 8.16, 6.89], [9.06, 1.0, 5.92], [5.28, 6.06, 3.16], [10.17, 10.1, 7.8], [5.7, 9.67, 3.75], [0.37, 0.19, 2.29], [3.53, 2.54, 0.15], [8.11, 9.24, 5.55], [3.14, 9.91, 4.47], [8.85, 7.23, 7.2], [9.92, 3.34, 6.87], [7.71, 5.52, 8.9], [2.57, 10.27, 7.35], [6.83, 2.59, 6.69], [1.99, 5.44, 0.86], [2.82, 7.44, 3.96], [0.7, 5.5, 6.94], [5.09, 0.33, 1.37], [6.27, 2.42, 9.36], [0.39, 8.95, 9.86], [9.98, 5.06, 1.94], [3.59, 2.49, 6.69], [2.64, 6.19, 9.11], [0.85, 0.08, 4.86], [5.0, 10.17, 6.44], [2.82, 9.89, 1.68], [4.01, 1.78, 4.17], [3.01, 5.07, 6.22], [8.2, 4.86, 5.99], [1.35, 0.98, 10.03], [4.65, 4.7, 9.02], [5.9, 2.54, 1.67], [1.24, 2.82, 1.58], [9.39, 1.68, 9.16], [8.45, 9.43, 2.79], [3.63, 7.44, 0.87], [6.09, 8.31, 0.79], [1.77, 3.63, 9.1], [9.2, 2.54, 1.09], [5.97, 7.69, 5.22], [9.78, 4.21, 9.49], [5.18, 7.62, 8.8], [8.13, 8.59, 9.29], [0.57, 5.65, 4.19], [1.65, 2.9, 5.06]], "Ti": [[3.67, 3.56, 4.91], [4.53, 8.92, 5.22], [3.13, 4.49, 10.2], [5.06, 1.71, 0.01], [9.77, 8.22, 8.52], [9.86, 1.54, 7.43], [7.33, 8.68, 4.11], [1.39, 10.23, 8.8]]}}, "density": {"method": "The volume that VASP's r²SCAN+rVV10 gave after the learned potential's quench.", "known_error": "It was 4% from the measured density (root mean square) in 45 oxide glasses and dense films.", "g_per_cm3": 7.25}, "thermal_conductivity": {"method": "Calculated by the harmonic theory of Allen and Feldman, in r²SCAN+rVV10 without spin, by our plane-wave PAW DFT code. That relaxed the cell's atoms again at its volume, to 0.003 eV/Å, and found its force constants by perturbation theory, at 500 eV and Γ. They were interpolated to 4×4×4 wavevectors, with the long-ranged forces of the Born charges. A mode's diffusivity sums its couplings to the others by the heat flux, and we gave that sum's delta function a Gaussian's standard deviation of 1.2 meV, which is four spacings of the lower half of the modes. The modes have Bose–Einstein statistics, and the structure is frozen at every temperature. Anharmonicity, the long free paths of sound waves, any electrons' heat and a film's interfaces are left out.", "known_error": "It usually reads low, and it failed its check on films. For about 55 bulk oxide glasses at room temperature, it gave a median 0.8 of the measured value, and 0.65 to 1.1 for eight in ten. About a quarter of those were measured as diffusivities, which we multiplied by our own heat capacities. For 19 oxide and nitride films the median was 0.8 too, but that range was 0.5 to 1.6, and it predicted the changes between one laboratory's films no better than assuming none. In–Zn and In–Ga–Zn oxides read 0.45 to 0.75, and no oxide of Hf or Zr could be checked. Other temperatures are nearly unchecked, and the cold values can be much lower still, as Si₃N₄'s was at 100 K.", "at_300_k_w_per_m_k": 0.94, "along_x_y_and_z_at_300_k_w_per_m_k": [0.957, 0.944, 0.92], "by_temperature_w_per_m_k": {"100 K": 0.44, "150 K": 0.626, "200 K": 0.766, "250 K": 0.867, "300 K": 0.94, "400 K": 1.03, "500 K": 1.08, "600 K": 1.11}}, "dielectric_response": {"method": "Perturbation theory in r²SCAN+rVV10 by our DFT code, on a shifted 2×2×2 mesh, with the ions' part from the harmonic modes at Γ. One soft mode can dominate that part in a cell.", "known_error": "These weren't themselves checked against measurements. In 356 oxide cells both constants were a median 2% above those of a method in VASP, whose static constant erred by about 25% against measured oxides. That one was 1.6 to 1.8 times too high for five of nine films with much La or Zr, and only 0.4 to 0.6 of the four highest measured constants, those of Nb₂O₅, SrTa₂O₆, LaLuO₃ and a bismuth borate.", "electronic_dielectric_constant": 4.35, "static_dielectric_constant": 19.3, "mean_born_charges_e": {"Hf": 5.05, "Mg": 2.2, "O": -2.43, "Ti": 4.59}}, "run_times": ["r²SCAN+rVV10 relaxation, perturbation theory with a field and Allen–Feldman sums in our DFT code (98 atoms): 699 s on 16 vCPUs (AMD EPYC)."]}